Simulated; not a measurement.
{"formula": "SrCuAs", "space_group": "P6_3/mmc", "property": "electronic permittivity and Born charges", "method": {"name": "HSE06 perturbation theory, with the ions held, on the structure from r²SCAN", "program": "dft", "known_error": "In our tests of HSE06 on 19 crystals without moments, the electronic permittivity was typically 2% from the measured one, and at worst 35% too low."}, "notes": ["The indices and the reflectance, at normal incidence, hold well below the gap and above the vibrations, and the polarisability is by Clausius and Mossotti's relation. A single permittivity is a mean over directions, and the single index and the reflectance follow from the mean electronic permittivity. The principal indices are listed lowest first, and the birefringence is their spread.", "Tensors have x along a and y in the plane of a and b, and a Born tensor is that of the atom at its site's listed position, with a row for each direction of the field.", "The structure's stability wasn't tested in HSE06."], "caution": "Some of these results are doubtful; see the notes after them.", "values": {"electronic_permittivity": 10.2, "refractive_index": 3.19, "principal_refractive_indices": [2.844, 3.356, 3.356], "birefringence": 0.513, "reflectance_below_the_gap": 0.274, "electronic_polarisability_Å3_per_formula_unit": 12.0, "electronic_permittivity_tensor": [[11.3, 0, 0], [0, 11.3, 0], [0, 0, 8.09]], "born_charges_e": [{"site": "Sr", "mean": 2.49, "tensor": [[2.25, 0, 0], [0, 2.25, 0], [0, 0, 2.98]]}, {"site": "Cu", "mean": 0.43, "tensor": [[0.79, 0, 0], [0, 0.79, 0], [0, 0, -0.28]]}, {"site": "As", "mean": -2.92, "tensor": [[-3.04, 0, 0], [0, -3.04, 0], [0, 0, -2.7]]}]}, "structure": {"cell": {"a": 4.248, "c": 8.566}, "sites": [["Sr", "2a", 0, 0, 0], ["Cu", "2c", "1/3", "2/3", 0.25], ["As", "2d", "1/3", "2/3", 0.75]], "relaxed_in": "r²SCAN", "starting_structure": "a calculated one from the Materials Project"}, "ground_state": {"method": "r²SCAN", "program": "dft", "energy_above_hull_meV_per_atom": 0, "magnetic_order": "none"}, "notes_on_the_results": {"notes": ["Where the gap without exact exchange is narrow or closed, as it is here, HSE06's electronic permittivity can be far off.", "The remaining notes are on the crystal's structure and ground state.", "In r²SCAN, a gap as narrow as this crystal's is often half the real one, or less."]}, "run_times": {"this_property": ["HSE06 single point (6 atoms, 75 k-points): 12 s on 16 vCPUs (AMD EPYC).", "HSE06 DFPT permittivity and Born charges with their ground state (6 atoms, 75 k-points, 2,048-point k-mesh for the field's response in a reduced basis, 18-point k-mesh for the exact exchange in that response): 9.1 min on 16 vCPUs (AMD EPYC).", "Together these used 2.5 vCPU-hours."]}}